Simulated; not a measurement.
{"formula": "Ag3Sc3HfTe8", "space_group": "R-3m", "property": "Bader charges", "method": {"name": "r²SCAN+rVV10, with Bader's analysis of the density", "program": "our DFT code", "known_error": "In our tests on over 100 crystals, our DFT code's and VASP's mean charges of an element differed by 0.01 e in the median, and by about 0.3 e at most, in perchlorates, where our DFT code's match a calculation with all the electrons."}, "notes": ["A Bader charge is not an oxidation state: in a salt it's usually smaller, and in an alloy it also counts how the atoms share the space.", "Our own script averages the atoms' charges, and gives any maximum of the density on a bond between two like atoms of a non-metal or metalloid to those atoms.", "The values leave out spin–orbit coupling.", "The remaining notes are on the crystal's structure and ground state.", "The ground state's two gaps alone don't show whether spin–orbit coupling has inverted the bands.", "r²SCAN+rVV10 puts Cu's and Ag's filled d levels too high, so such a compound's gap is typically 0.6 to 1.1 eV too narrow, and can close.", "With spin–orbit coupling a gap in r²SCAN+rVV10 is usually too narrow, unless the bands are inverted, so it needn't be nearer the real one than the gap without."], "structure": {"cell": {"a": 8.287, "c": 21.078}, "sites": [["Ag", "9d", 0.5, 0, 0.5], ["Sc", "9e", 0.5, 0, 0], ["Hf", "3a", 0, 0, 0], ["Te", "6c", 0, 0, 0.2527], ["Te", "18h", 0.1657, 0.8343, 0.0799]], "relaxed_in": "r²SCAN+rVV10", "starting_structure": "a calculated one from the Alexandria database"}, "values": {"mean_charges_e": {"Ag": 0.32, "Sc": 1.68, "Hf": 1.89, "Te": -0.99}, "mean_basin_volumes_Å3": {"Ag": 20.3, "Sc": 11.9, "Hf": 15.1, "Te": 38.2}}, "ground_state": {"method": "r²SCAN+rVV10", "program": "our DFT code", "energy_above_hull_meV_per_atom": 61, "magnetic_order": "none"}, "run_times": {"this_property": ["Our DFT code, r²SCAN+rVV10 single point with Bader charges (15 atoms, 98 k-points): 49 s on 4 vCPUs (AMD EPYC)."]}}